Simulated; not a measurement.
{"material": "amorphous SiO₂/largely crystalline HfO₂ with an oxide layer of 75% Y and 25% Ge", "family": "dipole layers between amorphous silica and largely crystalline hafnia", "design": {"dopant": "Y", "codopant": "Ge", "share": 25}, "added_cations_1e14_per_cm2": {"Ge": 1.81, "Y": 5.44}, "method": "Learned potentials made this structure. NEP89 quenched the two films, and PET-MAD relaxed them, and then, with every mass set to 25 u, melted the middle of the stack at 5000 K, held it at 3200 K for 4.5 ps, cooled it to 1400 K in 9 ps and then to 100 K, and relaxed it. r²SCAN at 500 eV (PAW, Γ point, dipole correction) then relaxed it for up to 12 steps, towards 0.12 eV/Å. Atoms tagged 0 stayed where the potentials put them, and those tagged 2 moved as one body. The undoped stacks' and crystalline oxides' values were calculated beforehand in the DFT code, with the same PAW files. A threshold shift is the vacuum step of a blank, which is the same stack with a layer of HfO₂, less this stack's.", "check_against_measurements": "This method missed its check: for six elements, differences between mean shifts were 0.32 V off, where 0.25 was allowed and predicting no change gives 0.44. That supports a large change's direction, and not its size. The other quantities are unchecked. No measured shift was compared for Ge. Measured with Y alone, in other stacks: −0.14 V for 0.1 nm of its oxide, and −0.22 V for 0.7 nm (Zheng et al., IEEE Transactions on Electron Devices, 2022).", "limits": "There is no silicon channel, gate metal or fixed charge, and the layer was put at the interface by hand. The potentials have no explicit long-range electrostatics. PET-MAD's energies favour large dipoles more than r²SCAN's do, so it probably exaggerates differences between layers. The slab's free faces can set its gap. The melt's height is fixed by an assumed volume for each oxide, which the added thickness mostly repeats.", "note": "This is one small glass. Its step scatters from glass to glass by 0.6 to 1.2 V, depending on the layer, so only the mean of many is a prediction. A state's shares are as the DFT code divides it among the atoms, and another division would give other shares.", "zero_of_the_shifts": "The blank only adds HfO₂ to HfO₂, which should shift nothing, yet its vacuum step lies 0.26 ± 0.05 V from that of the stack with no layer, for an unknown cause. So the zero of these shifts is unsure by about that much, and those from the blank were mostly more negative than the measured ones.", "threshold_shift_of_all_cells_V": {"mean": -0.322, "standard_error": 0.075, "cells": 128, "mean_from_the_stack_with_no_layer": -0.057}, "r2SCAN": {"vacuum_step_hafnia_less_silica_eV": -2.241, "slab_gap_eV": 3.876, "highest_filled_state_shares": {"O": 0.95, "Si": 0.03, "Hf": 0.0, "Y": 0.01, "Ge": 0.01}, "lowest_empty_state_shares": {"O": 0.45, "Si": 0.0, "Hf": 0.55, "Y": 0.0, "Ge": 0.0}, "threshold_shift_V": 0.465, "largest_force_left_eV_per_angstrom": 0.114, "dopants": {"Ge": {"effective_coordination_number": 4.29, "oxygen_bond_angstrom": 1.788, "share_of_its_oxygens_on_Si": 0.33, "share_of_its_oxygens_on_Hf": 0.33}, "Y": {"effective_coordination_number": 5.16, "oxygen_bond_angstrom": 2.249, "share_of_its_oxygens_on_Si": 0.61, "share_of_its_oxygens_on_Hf": 0.43}}, "Si_O_Si_bridges": 39, "oxygens_on_one_Si": 18, "O_O_bonds": 0}, "structure_from_the_learned_potentials": {"cell_angstrom": [10.5, 10.5, 30.0], "elements": "O O Si O Si Si Si O O O O Si O O O O O O O Si O Si O Si O Si Si O O Si O Si O O O O O Si O O Si O Si Si O O Si O O O O Si Si O O O Si O Si O O O O O O O O Si O Si Si O O O O O Hf O O Hf Hf Hf O O Hf O O O O O Hf O O Hf Hf Hf Hf O O O O O Hf O Hf O O O Hf O O O O O O O Hf Hf Hf Hf Hf O Hf Hf O O O O O O Hf O O Hf O O O Hf O O Hf O O O O O O O O Y Y O O Ge Y O Ge O O Y O O Y Y O", "tags": "101011100100100101101010100100100100001110111010000001001110011101100010112121111111211222211212121111211221211222221111112121111111211112211111111111111111111111111", "positions_angstrom": [[3.588, 1.193, 10.222], [4.858, 1.587, 7.869], [5.036, 6.969, 9.751], [4.294, 5.002, 6.947], [10.188, 0.489, 11.285], [2.651, 0.227, 11.226], [5.204, 9.548, 14.066], [9.667, 4.363, 6.352], [8.791, 8.791, 8.495], [1.147, 0.268, 10.637], [9.619, 6.216, 8.015], [8.195, 3.984, 6.973], [4.394, 6.432, 11.104], [8.882, 0.385, 5.4], [7.023, 5.058, 6.616], [7.476, 3.274, 10.925], [2.601, 3.229, 6.136], [3.453, 6.762, 16.48], [6.475, 9.152, 14.962], [2.325, 1.642, 6.237], [5.674, 6.508, 14.653], [7.65, 1.052, 6.246], [2.728, 2.623, 14.641], [9.894, 7.629, 8.752], [1.54, 5.999, 18.028], [5.708, 5.776, 7.204], [1.197, 8.036, 6.476], [10.089, 4.117, 13.386], [0.794, 8.129, 8.073], [0.125, 5.529, 6.921], [5.928, 8.321, 10.045], [8.999, 10.402, 8.501], [2.305, 1.253, 7.84], [10.105, 1.948, 11.947], [0.942, 1.291, 5.494], [7.701, 0.554, 7.798], [5.988, 5.991, 8.792], [3.509, 1.893, 8.746], [6.682, 0.064, 11.394], [7.797, 8.089, 11.8], [2.884, 2.68, 13.012], [0.524, 9.231, 5.623], [6.47, 9.009, 11.375], [4.914, 6.113, 15.982], [10.053, 4.144, 10.653], [8.339, 3.732, 8.569], [0.147, 3.459, 12.006], [3.242, 3.494, 8.756], [4.696, 9.592, 7.312], [5.389, 7.23, 6.543], [7.774, 2.646, 6.194], [4.857, 0.524, 6.611], [4.173, 8.086, 7.22], [8.113, 5.787, 10.48], [3.883, 7.493, 8.714], [3.593, 0.827, 5.628], [8.47, 4.211, 10.131], [3.752, 8.979, 14.486], [8.885, 6.934, 11.304], [1.544, 5.079, 7.581], [6.196, 0.616, 5.713], [9.868, 10.006, 12.549], [4.422, 3.108, 12.792], [10.06, 7.51, 10.359], [0.556, 6.672, 5.855], [9.173, 0.36, 10.038], [1.784, 3.482, 12.113], [10.387, 0.167, 5.98], [2.803, 8.039, 6.36], [2.924, 4.26, 7.351], [9.978, 10.241, 14.176], [10.269, 0.291, 7.591], [4.418, 4.309, 19.611], [7.357, 9.607, 20.118], [6.186, 4.438, 22.776], [4.048, 1.484, 16.726], [1.911, 6.185, 23.753], [5.049, 6.163, 21.478], [5.177, 0.959, 19.527], [2.376, 4.766, 16.661], [6.156, 5.177, 18.879], [4.196, 2.344, 18.48], [9.36, 6.554, 12.783], [8.712, 7.857, 21.72], [9.596, 0.936, 23.53], [8.522, 0.787, 21.856], [2.614, 9.712, 21.784], [6.184, 0.938, 22.783], [8.382, 2.686, 23.877], [3.24, 7.936, 23.714], [7.074, 6.191, 22.158], [5.127, 2.682, 21.47], [2.17, 9.47, 18.08], [1.911, 9.682, 23.756], [4.16, 7.881, 21.891], [7.074, 2.687, 22.158], [1.234, 2.663, 19.75], [8.38, 6.18, 23.873], [7.596, 2.358, 20.091], [8.01, 4.63, 18.397], [8.302, 8.16, 17.542], [4.302, 4.571, 15.886], [9.598, 4.437, 23.518], [5.818, 6.254, 17.322], [7.613, 9.838, 16.554], [3.236, 0.934, 23.704], [0.159, 2.678, 22.814], [9.592, 1.3, 14.537], [7.074, 9.688, 22.161], [8.546, 4.554, 21.822], [2.572, 6.247, 21.871], [8.38, 9.682, 23.883], [0.158, 6.184, 22.817], [0.158, 9.682, 22.826], [6.184, 7.938, 22.784], [0.871, 4.431, 24.59], [4.17, 4.386, 21.85], [4.119, 1.008, 21.844], [5.517, 9.595, 19.252], [0.682, 6.23, 20.72], [7.863, 2.636, 17.901], [9.962, 2.455, 18.823], [9.596, 7.936, 23.526], [8.59, 7.977, 19.477], [3.238, 4.438, 23.702], [4.246, 8.006, 19.571], [2.744, 1.198, 19.699], [0.459, 1.032, 20.694], [8.905, 9.28, 14.935], [8.832, 3.488, 16.25], [2.756, 7.637, 18.256], [5.07, 9.666, 21.42], [0.871, 0.936, 24.6], [9.083, 0.857, 19.905], [10.025, 9.462, 19.644], [0.754, 4.884, 15.67], [8.314, 0.573, 18.049], [1.91, 2.683, 23.751], [0.87, 7.931, 24.598], [9.811, 6.449, 19.328], [1.507, 9.916, 19.988], [1.128, 4.423, 20.526], [2.658, 1.063, 12.661], [2.678, 2.689, 21.861], [5.928, 3.251, 17.763], [9.248, 6.322, 15.209], [0.936, 10.012, 14.744], [7.099, 2.916, 13.857], [5.063, 0.661, 14.004], [9.629, 5.527, 17.179], [3.3, 7.47, 12.669], [5.522, 8.649, 12.699], [1.535, 6.452, 13.538], [0.048, 5.721, 14.055], [6.188, 2.061, 11.97], [1.665, 7.835, 20.039], [8.344, 2.408, 14.945], [7.069, 6.616, 20.054], [2.296, 3.266, 18.027], [2.767, 0.381, 15.135], [7.198, 1.487, 16.047], [5.842, 9.528, 17.39], [5.176, 2.616, 15.152], [7.678, 7.444, 14.12], [3.087, 9.24, 11.498]]}, "structure_after_r2SCAN": {"cell_angstrom": [10.5, 10.5, 30.0], "elements": "O O Si O Si Si Si O O O O Si O O O O O O O Si O Si O Si O Si Si O O Si O Si O O O O O Si O O Si O Si Si O O Si O O O O Si Si O O O Si O Si O O O O O O O O Si O Si Si O O O O O Hf O O Hf Hf Hf O O Hf O O O O O Hf O O Hf Hf Hf Hf O O O O O Hf O Hf O O O Hf O O O O O O O Hf Hf Hf Hf Hf O Hf Hf O O O O O O Hf O O Hf O O O Hf O O Hf O O O O O O O O Y Y O O Ge Y O Ge O O Y O O Y Y O", "tags": "101011100100100101101010100100100100001110111010000001001110011101100010112121111111211222211212121111211221211222221111112121111111211112211111111111111111111111111", "positions_angstrom": [[3.621, 1.226, 10.245], [4.858, 1.587, 7.869], [5.04, 6.959, 9.738], [4.294, 5.002, 6.947], [10.218, 0.446, 11.265], [2.673, 0.258, 11.236], [5.296, 9.41, 14.002], [9.667, 4.363, 6.352], [8.791, 8.791, 8.495], [1.186, 0.32, 10.613], [9.619, 6.216, 8.015], [8.195, 3.984, 6.973], [4.384, 6.41, 11.077], [8.882, 0.385, 5.4], [7.023, 5.058, 6.616], [7.488, 3.219, 10.9], [2.601, 3.229, 6.136], [3.571, 6.449, 16.269], [6.637, 9.075, 14.805], [2.325, 1.642, 6.237], [5.998, 6.317, 14.762], [7.65, 1.052, 6.246], [2.726, 2.634, 14.716], [9.894, 7.629, 8.752], [1.736, 5.596, 17.855], [5.708, 5.776, 7.204], [1.197, 8.036, 6.476], [10.048, 4.023, 13.346], [0.794, 8.129, 8.073], [0.125, 5.529, 6.921], [5.981, 8.276, 10.02], [8.999, 10.402, 8.501], [2.305, 1.253, 7.84], [10.089, 1.878, 11.971], [0.942, 1.291, 5.494], [7.701, 0.554, 7.798], [5.988, 5.991, 8.792], [3.509, 1.893, 8.746], [6.753, -0.029, 11.409], [7.834, 8.0, 11.83], [2.908, 2.666, 13.077], [0.524, 9.231, 5.623], [6.519, 8.916, 11.371], [5.089, 5.86, 15.962], [10.083, 4.052, 10.624], [8.339, 3.732, 8.569], [0.158, 3.378, 11.986], [3.242, 3.494, 8.756], [4.696, 9.592, 7.312], [5.389, 7.23, 6.543], [7.774, 2.646, 6.194], [4.857, 0.524, 6.611], [4.173, 8.086, 7.22], [8.157, 5.729, 10.496], [3.883, 7.493, 8.714], [3.593, 0.827, 5.628], [8.493, 4.161, 10.128], [3.876, 8.83, 14.504], [8.934, 6.88, 11.302], [1.544, 5.079, 7.581], [6.196, 0.616, 5.713], [9.958, 9.902, 12.49], [4.463, 3.02, 12.858], [10.08, 7.495, 10.351], [0.556, 6.672, 5.855], [9.189, 0.345, 10.035], [1.794, 3.432, 12.156], [10.387, 0.167, 5.98], [2.803, 8.039, 6.36], [2.924, 4.26, 7.351], [10.158, 10.054, 14.114], [10.269, 0.291, 7.591], [4.555, 3.907, 19.527], [7.538, 9.288, 19.981], [6.405, 4.079, 22.637], [4.239, 1.226, 16.589], [2.13, 5.825, 23.614], [5.271, 5.784, 21.286], [5.263, 0.584, 19.486], [2.575, 4.349, 16.376], [6.312, 4.832, 18.856], [4.349, 2.006, 18.376], [9.486, 6.486, 12.749], [8.937, 7.537, 21.578], [9.815, 0.576, 23.391], [8.733, 0.43, 21.719], [2.82, 9.368, 21.629], [6.403, 0.578, 22.644], [8.601, 2.326, 23.738], [3.46, 7.577, 23.575], [7.293, 5.831, 22.018], [5.348, 2.324, 21.377], [2.308, 9.082, 17.915], [2.13, 9.322, 23.617], [4.37, 7.509, 21.739], [7.294, 2.328, 22.019], [1.4, 2.336, 19.55], [8.599, 5.821, 23.734], [7.79, 2.063, 19.99], [8.16, 4.371, 18.264], [8.354, 7.928, 17.429], [4.584, 4.298, 15.798], [9.817, 4.077, 23.378], [5.792, 6.003, 17.431], [7.742, 9.644, 16.459], [3.456, 0.575, 23.564], [0.378, 2.319, 22.675], [9.893, 1.124, 14.55], [7.293, 9.329, 22.022], [8.787, 4.23, 21.677], [2.783, 5.892, 21.726], [8.599, 9.323, 23.744], [0.378, 5.824, 22.678], [0.377, 9.322, 22.687], [6.403, 7.578, 22.645], [1.09, 4.072, 24.451], [4.368, 4.016, 21.713], [4.371, 0.636, 21.731], [5.681, 9.243, 19.126], [0.863, 5.871, 20.579], [8.068, 2.393, 17.751], [10.122, 2.17, 18.652], [9.815, 7.577, 23.387], [8.776, 7.668, 19.32], [3.458, 4.078, 23.563], [4.378, 7.696, 19.456], [2.85, 0.846, 19.431], [0.639, 0.717, 20.53], [9.077, 9.132, 14.899], [8.986, 3.297, 16.099], [2.903, 7.252, 18.092], [5.293, 9.289, 21.317], [1.09, 0.577, 24.46], [9.264, 0.55, 19.767], [10.197, 9.158, 19.472], [0.913, 4.67, 15.491], [8.443, 0.324, 17.943], [2.129, 2.324, 23.612], [1.089, 7.571, 24.459], [10.01, 6.15, 19.173], [1.685, 9.57, 19.82], [1.315, 4.063, 20.406], [2.657, 1.054, 12.704], [2.9, 2.307, 21.716], [6.108, 2.923, 17.7], [9.451, 6.205, 15.205], [1.122, 9.702, 14.592], [7.278, 2.642, 13.716], [5.09, 0.517, 13.907], [9.885, 5.222, 17.079], [3.283, 7.453, 12.605], [5.509, 8.532, 12.625], [1.629, 6.309, 13.444], [0.161, 5.588, 14.0], [6.174, 1.973, 11.85], [1.821, 7.481, 19.897], [8.576, 2.215, 14.773], [7.295, 6.299, 19.951], [2.479, 2.946, 17.849], [2.87, 0.229, 15.049], [7.427, 1.278, 15.905], [5.952, 9.348, 17.262], [5.443, 2.368, 15.109], [7.863, 7.295, 14.138], [3.112, 9.274, 11.5]]}, "run_times": ["melt and quench of 2 cells with the learned potential PET-MAD, 64 runs (165 atoms): 2,286 to 6,324 s each on 4 vCPUs (AMD EPYC, Intel Xeon).", "r²SCAN relaxation, 128 runs (165 atoms): 93 to 1,275 s each on 16 vCPUs (AMD EPYC, Intel Xeon).", "HSE06 single point, 4 runs (165 atoms): 415 to 929 s each on 16 vCPUs (AMD EPYC, Intel Xeon)."]}